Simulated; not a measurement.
{"material": "amorphous SiO₂/largely crystalline HfO₂ with an oxide layer of 50% Pr and 50% Ti, at 3.6×10¹⁴ cations/cm²", "family": "thinner and thicker dipole layers between amorphous silica and largely crystalline hafnia", "design": {"dopant": "Pr", "codopant": "Ti", "share": 50, "cations": 4}, "added_cations_1e14_per_cm2": {"Pr": 1.81, "Ti": 1.81}, "method": "Learned potentials made this structure. NEP89 quenched the two films, and PET-MAD relaxed them, and then, with every mass set to 25 u, melted the middle of the stack at 5000 K, held it at 3200 K for 4.5 ps, cooled it to 1400 K in 9 ps and then to 100 K, and relaxed it. r²SCAN in our DFT code at 500 eV (PAW, Γ point, dipole correction) then relaxed it for up to 12 steps, towards 0.12 eV/Å. Atoms tagged 0 stayed where the potentials put them, and those tagged 2 moved as one body. The undoped stacks' and crystalline oxides' values were calculated beforehand in our DFT code, with the same PAW files. A threshold shift is the vacuum step of a blank, which is the same stack with a layer of HfO₂, less this stack's. The learned potential is poor for open 4f shells, so it melted La in place of Pr, and only the DFT relaxation tells the two apart. There Pr is trivalent, with its 4f electrons held in the core, so their levels are left out of the gap. The blank's layer has as many cations as this one. What HSE06 adds to the blank is taken from a blank with eight. No cell was tested for whether bonds still join the silica to the hafnia.", "check_against_measurements": "At this dose the method failed its check. With La, Al and Y, mean shifts from the blank were 0.165 V off, where predicting no shift gives 0.166, though the three came out in the measured order. From the stack with no layer, which wasn't the check's zero, they were 0.05 V off. The measured values were interpolated or scaled from other doses, and the other elements and quantities are unchecked at this one. No measured shift was compared for Pr. Measured with Ti alone, in other stacks: about +0.25 V for 1 nm of its oxide (Maeng et al., Applied Physics Letters 96, 082905, 2010).", "limits": "There is no silicon channel, gate metal or fixed charge, and the layer was put at the interface by hand. The potentials have no explicit long-range electrostatics. PET-MAD's energies favour large dipoles more than r²SCAN's do, so it probably exaggerates differences between layers. The slab's free faces can set its gap. The melt's height is fixed by an assumed volume for each oxide, which the added thickness mostly repeats.", "note": "This is one small glass. Its step scatters from glass to glass by 0.6 to 1.2 V, depending on the layer, so only the mean of many is a prediction. A state's shares are as our DFT code divides it among the atoms, and another division would give other shares.", "caution": "Some of these results are doubtful; see the notes after them.", "zero_of_the_shifts": "The blank only adds HfO₂ to HfO₂, which should shift nothing, yet its vacuum step lies 0.21 ± 0.05 V from that of the stack with no layer, for an unknown cause. So the zero of these shifts is unsure by about that much, and those from the blank were mostly more negative than the measured ones.", "threshold_shift_of_all_cells_V": {"mean": -0.266, "standard_error": 0.067, "cells": 128, "mean_from_the_stack_with_no_layer": -0.053}, "r2SCAN": {"vacuum_step_hafnia_less_silica_eV": 0.735, "slab_gap_eV": 2.206, "highest_filled_state_shares": {"O": 0.95, "Si": 0.0, "Hf": 0.05, "Ti": 0.0, "Pr": 0.0}, "lowest_empty_state_shares": {"O": 0.2, "Si": 0.01, "Hf": 0.04, "Ti": 0.75, "Pr": 0.0}, "threshold_shift_V": -1.06, "largest_force_left_eV_per_angstrom": 0.117, "dopants": {"Pr": {"effective_coordination_number": 5.07, "oxygen_bond_angstrom": 2.423, "share_of_its_oxygens_on_Si": 0.78, "share_of_its_oxygens_on_Hf": 0.44}, "Ti": {"effective_coordination_number": 4.31, "oxygen_bond_angstrom": 1.876, "share_of_its_oxygens_on_Si": 0.3, "share_of_its_oxygens_on_Hf": 0.9}}, "Si_O_Si_bridges": 42, "oxygens_on_one_Si": 12, "O_O_bonds": 0}, "structure_from_the_learned_potentials": {"cell_angstrom": [10.5, 10.5, 28.0], "elements": "O Si O O O O Si O O O Si O O O Si O O Si O Si O Si O O O Si O Si Si O Si Si O O O O Si O O O O O Si O O O O O Si Si Si Si O O O O O O O O Si O O Si Si Si O O Si O Si O Hf O O O Hf Hf Hf O O O Hf Hf O O O Hf Hf O O Hf O O O O Hf O O Hf Hf Hf O O O O O O Hf O Hf O O O O O Hf O Hf Hf O Hf O Hf O O O O O O Hf O Hf O O O O O Hf Hf O O O O O O Ti O Pr Pr O O O Ti O", "tags": "10101111011001011011101010001011110111000010000100101010010000010110110022222221112212211212111112211222112221112121212121212121221122121211121111111111111", "positions_angstrom": [[7.602, 2.341, 13.038], [9.276, 6.598, 8.929], [1.014, 2.021, 11.038], [2.996, 5.014, 5.212], [8.001, 0.35, 11.384], [6.494, 6.558, 11.942], [7.896, 5.698, 11.734], [0.54, 9.912, 10.849], [1.563, 6.036, 6.943], [8.831, 6.399, 10.483], [0.666, 0.633, 11.844], [9.256, 2.443, 7.496], [2.486, 1.594, 8.936], [8.709, 8.177, 15.255], [8.118, 1.306, 7.385], [6.023, 9.939, 10.036], [3.605, 1.31, 14.107], [5.619, 5.34, 8.483], [3.712, 5.845, 11.987], [4.527, 9.477, 10.368], [7.43, 4.218, 11.256], [3.418, 9.474, 7.466], [4.016, 10.345, 11.658], [8.483, 7.932, 8.41], [7.965, 10.475, 14.14], [4.455, 5.193, 5.915], [5.246, 6.572, 5.552], [1.819, 4.564, 6.279], [7.897, 9.594, 15.522], [4.248, 5.209, 7.573], [3.426, 10.489, 13.143], [1.685, 2.759, 9.76], [7.543, 5.0, 16.78], [6.045, 1.994, 10.934], [0.328, 7.123, 8.875], [4.524, 7.904, 10.747], [10.253, 8.222, 14.641], [1.096, 5.474, 11.853], [0.644, 3.569, 8.783], [4.739, 2.2, 7.629], [10.146, 8.079, 6.501], [4.772, 8.794, 6.89], [5.025, 6.436, 11.231], [6.522, 4.073, 7.964], [7.016, 1.912, 6.351], [3.622, 9.763, 9.069], [6.17, 6.789, 8.011], [4.93, 8.13, 17.483], [5.922, 2.996, 6.873], [5.887, 7.631, 6.637], [6.886, 0.78, 10.269], [8.675, 8.676, 6.985], [1.778, 0.146, 13.029], [8.685, 10.321, 7.034], [2.684, 3.911, 10.346], [0.257, 4.085, 6.176], [2.465, 3.141, 6.8], [8.903, 5.607, 12.956], [2.119, 8.528, 7.319], [7.323, 1.287, 8.8], [10.026, 3.853, 7.63], [3.101, 0.407, 6.733], [5.366, 3.873, 5.613], [6.533, 3.091, 12.033], [0.922, 7.451, 7.382], [8.362, 0.904, 12.887], [5.248, 3.704, 12.762], [9.201, 5.213, 8.03], [2.523, 4.723, 11.752], [5.273, 5.39, 10.021], [3.167, 1.871, 7.481], [7.318, 8.254, 6.147], [9.775, 2.441, 21.259], [8.42, 9.445, 22.719], [3.17, 5.941, 22.729], [8.42, 5.94, 22.72], [9.788, 5.94, 21.252], [7.118, 4.188, 22.358], [9.788, 9.442, 21.25], [2.917, 4.697, 15.426], [0.061, 4.748, 16.433], [3.456, 0.466, 16.853], [1.873, 7.69, 22.359], [7.125, 7.691, 22.35], [6.641, 1.456, 17.771], [8.362, 0.705, 20.769], [5.97, 2.443, 22.787], [5.526, 10.202, 17.775], [3.204, 7.748, 18.612], [3.112, 4.183, 20.778], [4.148, 2.243, 19.139], [1.865, 0.693, 22.366], [8.775, 2.62, 16.191], [4.1, 9.717, 19.14], [2.277, 5.88, 18.16], [8.73, 10.215, 16.78], [6.867, 3.109, 16.644], [0.718, 2.441, 22.788], [5.641, 4.188, 20.974], [1.882, 0.562, 15.476], [3.49, 4.132, 18.658], [4.536, 5.941, 21.256], [0.392, 4.188, 20.976], [5.98, 5.946, 22.779], [0.876, 0.713, 17.315], [9.57, 2.216, 18.887], [3.124, 7.693, 20.774], [5.64, 0.695, 20.974], [4.523, 2.442, 21.265], [6.869, 9.713, 18.982], [0.013, 2.753, 17.159], [9.766, 5.693, 19.181], [5.981, 9.44, 22.78], [1.045, 2.298, 15.286], [5.65, 7.693, 20.962], [6.277, 9.476, 15.87], [7.118, 0.694, 22.357], [9.702, 9.587, 19.069], [4.535, 9.443, 21.258], [8.309, 0.562, 18.688], [3.161, 2.444, 22.747], [1.7, 6.044, 16.238], [8.362, 4.182, 20.77], [5.937, 6.185, 17.428], [0.728, 5.944, 22.783], [0.611, 9.425, 15.446], [3.169, 9.444, 22.73], [5.189, 4.209, 17.543], [0.392, 0.695, 20.975], [3.11, 0.705, 20.779], [4.009, 3.345, 14.302], [2.871, 7.735, 16.314], [1.867, 4.188, 22.365], [8.412, 2.443, 22.738], [2.417, 3.679, 12.982], [0.402, 7.692, 20.966], [4.553, 6.094, 19.098], [8.375, 7.693, 20.765], [2.614, 0.874, 18.686], [9.1, 6.187, 17.552], [0.131, 7.508, 17.139], [0.728, 9.438, 22.782], [5.329, 6.661, 15.441], [7.478, 7.193, 17.993], [3.758, 9.242, 14.115], [10.066, 8.701, 13.129], [4.535, 8.193, 15.575], [9.962, 1.181, 12.831], [0.477, 7.715, 11.48], [0.072, 4.257, 13.834], [0.56, 6.782, 14.602], [1.931, 2.895, 18.151], [5.641, 2.79, 15.227], [0.178, 9.295, 17.581], [1.754, 9.226, 18.539]]}, "structure_after_r2SCAN": {"cell_angstrom": [10.5, 10.5, 28.0], "elements": "O Si O O O O Si O O O Si O O O Si O O Si O Si O Si O O O Si O Si Si O Si Si O O O O Si O O O O O Si O O O O O Si Si Si Si O O O O O O O O Si O O Si Si Si O O Si O Si O Hf O O O Hf Hf Hf O O O Hf Hf O O O Hf Hf O O Hf O O O O Hf O O Hf Hf Hf O O O O O O Hf O Hf O O O O O Hf O Hf Hf O Hf O Hf O O O O O O Hf O Hf O O O O O Hf Hf O O O O O O Ti O Pr Pr O O O Ti O", "tags": "10101111011001011011101010001011110111000010000100101010010000010110110022222221112212211212111112211222112221112121212121212121221122121211121111111111111", "positions_angstrom": [[7.641, 2.388, 13.001], [9.276, 6.598, 8.929], [1.038, 2.002, 11.017], [2.996, 5.014, 5.212], [8.037, 0.378, 11.374], [6.508, 6.588, 11.954], [7.914, 5.747, 11.756], [0.679, 9.86, 10.928], [1.563, 6.036, 6.943], [8.792, 6.433, 10.459], [0.741, 0.626, 11.878], [9.256, 2.443, 7.496], [2.486, 1.594, 8.936], [8.821, 8.357, 15.345], [8.118, 1.306, 7.385], [6.033, 9.971, 10.039], [3.753, 1.458, 14.063], [5.619, 5.34, 8.483], [3.736, 5.872, 11.97], [4.534, 9.512, 10.371], [7.506, 4.264, 11.26], [3.418, 9.474, 7.466], [4.021, 10.435, 11.611], [8.483, 7.932, 8.41], [8.001, 10.579, 14.126], [4.455, 5.193, 5.915], [5.246, 6.572, 5.552], [1.819, 4.564, 6.279], [8.0, 9.783, 15.548], [4.248, 5.209, 7.573], [3.526, 10.624, 13.129], [1.694, 2.765, 9.765], [7.688, 5.263, 16.76], [6.085, 2.043, 10.912], [0.328, 7.123, 8.875], [4.56, 7.941, 10.75], [10.351, 8.459, 14.683], [1.13, 5.562, 11.849], [0.644, 3.569, 8.783], [4.739, 2.2, 7.629], [10.146, 8.079, 6.501], [4.772, 8.794, 6.89], [5.046, 6.471, 11.232], [6.522, 4.073, 7.964], [7.016, 1.912, 6.351], [3.622, 9.763, 9.069], [6.17, 6.789, 8.011], [5.044, 8.375, 17.478], [5.922, 2.996, 6.873], [5.887, 7.631, 6.637], [6.905, 0.801, 10.281], [8.675, 8.676, 6.985], [1.873, 0.305, 13.089], [8.685, 10.321, 7.034], [2.672, 3.952, 10.317], [0.257, 4.085, 6.176], [2.465, 3.141, 6.8], [8.976, 5.795, 12.926], [2.119, 8.528, 7.319], [7.323, 1.287, 8.8], [10.026, 3.853, 7.63], [3.101, 0.407, 6.733], [5.366, 3.873, 5.613], [6.58, 3.139, 12.008], [0.922, 7.451, 7.382], [8.426, 0.965, 12.864], [5.289, 3.792, 12.683], [9.201, 5.213, 8.03], [2.529, 4.778, 11.722], [5.302, 5.418, 10.021], [3.167, 1.871, 7.481], [7.318, 8.254, 6.147], [9.891, 2.707, 21.212], [8.536, 9.71, 22.673], [3.286, 6.206, 22.682], [8.536, 6.206, 22.674], [9.904, 6.205, 21.205], [7.235, 4.454, 22.311], [9.904, 9.708, 21.204], [2.978, 4.953, 15.276], [0.214, 5.01, 16.362], [3.564, 0.723, 16.81], [1.989, 7.956, 22.312], [7.241, 7.957, 22.304], [6.787, 1.721, 17.672], [8.478, 0.97, 20.722], [6.086, 2.708, 22.74], [5.618, 10.485, 17.733], [3.323, 7.997, 18.58], [3.228, 4.449, 20.731], [4.271, 2.488, 19.078], [1.981, 0.958, 22.319], [8.948, 2.952, 16.027], [4.208, 9.985, 19.096], [2.426, 6.117, 18.078], [8.849, 10.489, 16.739], [7.006, 3.382, 16.562], [0.834, 2.707, 22.742], [5.757, 4.454, 20.927], [1.995, 0.794, 15.448], [3.636, 4.385, 18.623], [4.652, 6.207, 21.21], [0.508, 4.454, 20.929], [6.096, 6.212, 22.732], [0.979, 0.973, 17.281], [9.657, 2.485, 18.805], [3.24, 7.959, 20.728], [5.756, 0.961, 20.928], [4.64, 2.708, 21.219], [6.959, 9.989, 18.936], [0.135, 3.007, 17.133], [9.904, 5.955, 19.11], [6.097, 9.705, 22.734], [1.203, 2.543, 15.24], [5.767, 7.958, 20.916], [6.39, 9.681, 15.894], [7.234, 0.959, 22.311], [9.816, 9.857, 19.026], [4.651, 9.708, 21.212], [8.401, 0.814, 18.66], [3.277, 2.71, 22.7], [1.848, 6.315, 16.178], [8.478, 4.448, 20.723], [6.081, 6.442, 17.436], [0.844, 6.21, 22.736], [0.721, 9.664, 15.447], [3.285, 9.71, 22.684], [5.337, 4.454, 17.499], [0.508, 0.961, 20.928], [3.227, 0.97, 20.733], [4.072, 3.512, 14.252], [3.004, 7.994, 16.272], [1.983, 4.454, 22.318], [8.528, 2.708, 22.691], [2.438, 3.73, 12.942], [0.518, 7.957, 20.919], [4.669, 6.337, 19.062], [8.491, 7.959, 20.718], [2.728, 1.14, 18.66], [9.227, 6.47, 17.498], [0.294, 7.763, 17.08], [0.844, 9.704, 22.735], [5.491, 6.877, 15.445], [7.612, 7.472, 17.966], [3.937, 9.383, 14.061], [10.058, 8.97, 13.205], [4.69, 8.407, 15.566], [10.019, 1.233, 12.807], [0.236, 7.692, 11.617], [0.208, 4.42, 13.943], [0.671, 7.034, 14.517], [2.061, 3.164, 18.081], [5.74, 3.091, 15.17], [0.312, 9.558, 17.561], [1.886, 9.485, 18.496]]}, "notes_on_the_results": {"known_limit": "Where our DFT code holds a lanthanide's 4f shell in the core, it uses pslibrary's PAW files with an added f projector. That projector was set by agreement with VASP, so a repeat in VASP isn't wholly independent. "}, "run_times": ["melt and quench of 2 cells with the learned potential PET-MAD, 64 runs (155 atoms): 2,982 to 7,378 s each on 4 vCPUs (AMD EPYC, Intel Xeon).", "r²SCAN relaxation in our DFT code, 128 runs (155 atoms): 131 to 1,157 s each on 16 vCPUs (AMD EPYC, Intel Xeon).", "HSE06 single point in our DFT code, 4 runs (155 atoms): 582 to 663 s each on 16 vCPUs (AMD EPYC)."]}